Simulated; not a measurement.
{"title": "Dissociative adsorption, on bare InP(110): Ti(NMe₂)₄ dissociates at its bond to NMe₂", "sort": "dissociative adsorption", "process": "Steps of this sort occur in chemical vapour and atomic layer deposition. These molecules and this surface are one of many combinations that were calculated for comparison, and need not be a working process.", "equation": "Ti(NMe₂)₄ → Ti(NMe₂)₃* + NMe₂*", "notation": "A star marks what is bound to the surface. NMe₂ is dimethylamido.", "surface": "bare InP(110)", "molecules": ["Ti(NMe₂)₄, tetrakis(dimethylamido)titanium (TDMAT)"], "series": [{"series": "on several surfaces: Ti(NMe₂)₄ dissociates at its bond to NMe₂", "what_changes": "the surface", "here": "bare InP(110)"}, {"series": "on bare InP(110): M(NMe₂)₄ dissociates at its bond to NMe₂", "what_changes": "the central atom M", "here": "Ti"}, {"series": "on bare InP(110): TiL₄ dissociates at its bond to L", "what_changes": "the ligand L", "here": "NMe₂"}], "method": {"slab": "The slab was cut from the bulk crystal, with 5 atomic layers and a bare, relaxed back. The lowest 2 are held. The cell has r²SCAN+rVV10's own lattice constants. For this record DFT relaxed all but the 24 held atoms of the slab's 60 (In₃₀P₃₀), in a periodic cell of 12.49 by 11.77 Å at 90° (1.47 nm²) that is 27.5 Å high.", "dft": "Plane-wave PAW DFT in our DFT code, with a cutoff of 510 eV (around which the plane waves fade out), a 2×2 mesh of k-points shifted from Γ by 0.5 and 0.5 of a step, Gaussian smearing of 0.01 eV and a dipole correction. Each gas is one molecule in a box, at the same cutoff. Structures were converged on r²SCAN+rVV10's own forces, to 0.03 eV/Å unless a doubt says otherwise, by our optimiser, in which a learned potential only chooses the next point. Each energy is then a single point with a search for lower electronic states, magnetic ones included. The values in HSE06-D3(BJ), rev-vdW-DF2, RPBE and ωB97M-V are such single points on r²SCAN+rVV10's structures, and not those methods' own minima or saddles. RPBE has no dispersion term, so can put a state that dispersion binds, as it does a large adsorbed molecule, far too high.", "search": "Paths were searched with the potential PET-MAD (PET-MAD-S 1.6, learned from r²SCAN without spin), with D3(BJ) added. From 4 choices of reacting atoms it relaxed 336 poses with the bonds half made, tried to climb from 48 of them to saddles, and drove the bonds from 30 other starts, and found 21 paths, repeats included. The choices were of these sorts: with the molecule's Ti brought to a P atom bonded to three In, and its N to an In atom bonded to three P, across the bond between those; with the molecule's Ti brought to a P atom bonded to four In, and its N to an In atom bonded to three P, across the bond between those. A second learned potential made 172 further searches for saddles and relaxed 200 poses of the adsorbed gas. 3 of the lowest paths were then tried in DFT. The record gives one that runs downhill from the gas if there is one, and otherwise the lowest, preferring those without side reactions. Each saddle has a negative curvature in DFT, and was followed down on both sides. A lower path, or another reaction altogether, may exist. Any barrier between the gas and the path's start wasn't searched for in DFT.", "zero_point_terms": "They are harmonic, from the vibrations of 19 atoms at and around the reacting bonds, with all the others held. Each is for r²SCAN+rVV10's own states, and needn't suit a method whose value is between others. None is given for a value whose free molecule isn't wholly among those atoms.", "warnings": "The optimiser's points go through the program's interface for dynamics, which can warn of a trajectory's energy whenever the search jumps to an unrelated structure. A real change of electronic state at a given structure shows against its single point, and is then listed as a doubt."}, "known_errors": ["This sort of step missed our check against measurements. Against 2 measured activation energies of water's and methanol's sticking on Si(001), with zero-point terms added, r²SCAN+rVV10 was off by 0.45 eV on average (123% of their mean size), and too low in each. On the same structures the error was 0.27 eV (74%) in HSE06-D3(BJ), 0.33 eV (92%) in rev-vdW-DF2, 0.15 eV (40%) in RPBE. An apparent activation energy of sticking is only a rough measure of the saddle's energy from the gas. No precursor was checked.", "In 97 random steps of this kind, searched with one potential, a second search with twice the tries found a path more than 0.1 eV lower, or one with no barrier, in 16, where barriers averaged 0.9 eV. Three slower ones hadn't ended, and neither search can find a mechanism that wasn't among its routes.", "On our structures, mostly of non-metals, VASP's single points repeated 133 of r²SCAN+rVV10's barriers to 0.008 eV on average (1% of their mean size), and 159 reaction energies to 0.012 eV (1%). A finer k-mesh moved such values by under 0.01 eV on average (under 1%), and by 0.17 eV at most.", "Energies are electronic ones, extrapolated to no smearing, with no zero-point, thermal or entropy terms and no spin–orbit coupling. They hold for this slab and coverage, and the slab's size wasn't varied for this case."], "doubts": ["Some of these results are doubtful; see the notes after them."], "reacting_bonds": {"site_and_mechanism": "with the molecule's Ti brought to a P atom bonded to three In, and its N to an In atom bonded to three P, across the bond between those", "bonds_to_form": ["Ti61–P60", "N63–In50"], "bonds_to_break": ["Ti61–N63"], "bonds_free_to_break_or_stay": ["P60–In50"]}, "outcome": "One saddle was found on the path.", "values": [{"quantity": "barrier, for a later part of the step", "definition": "The energy of the saddle less that of the adsorbed complex. The path itself starts 0.51 eV above the latter, and no barrier between those two was calculated.", "eV": {"r²SCAN+rVV10": 0.6, "HSE06-D3(BJ)": 0.49, "rev-vdW-DF2": 0.48, "RPBE": 0.25, "ωB97M-V": 0.58}, "agreement": "The slab's 4 methods with dispersion span 0.12 eV, or 20% of r²SCAN+rVV10's value.", "zero_point_term_to_add_eV": {"r²SCAN+rVV10": 0.0}}, {"quantity": "saddle's energy from the gas, for a later part of the step", "definition": "The energy of the saddle less that of the reactants apart. It's negative where the saddle lies below the gas's level.", "eV": {"r²SCAN+rVV10": -1.04, "HSE06-D3(BJ)": -1.26, "rev-vdW-DF2": -0.72, "RPBE": 1.16, "ωB97M-V": -1.12}, "agreement": "The slab's 4 methods with dispersion agree on the sign, and span 0.54 eV, or 52% of r²SCAN+rVV10's value. RPBE, without dispersion, has the opposite sign to r²SCAN+rVV10."}, {"quantity": "reverse barrier, for a part of the step", "definition": "The energy of the saddle less that of the path's end.", "eV": {"r²SCAN+rVV10": 0.06, "HSE06-D3(BJ)": 0.11, "rev-vdW-DF2": 0.09, "RPBE": 0.21, "ωB97M-V": 0.07}, "agreement": "The slab's 4 methods with dispersion span 0.05 eV.", "zero_point_term_to_add_eV": {"r²SCAN+rVV10": 0.01}}, {"quantity": "largest rise", "definition": "Each method's own largest rise from one state to a later one, between the reactants and the products, among the states that it calculated. In r²SCAN+rVV10 it's from the adsorbed complex to the saddle.", "eV": {"r²SCAN+rVV10": 0.6, "HSE06-D3(BJ)": 0.49, "rev-vdW-DF2": 0.48, "RPBE": 1.16, "ωB97M-V": 0.58}, "agreement": "The slab's 4 methods with dispersion span 0.12 eV, or 20% of r²SCAN+rVV10's value.", "zero_point_term_to_add_eV": {"r²SCAN+rVV10": 0.0}}, {"quantity": "adsorption energy", "definition": "The energy of the adsorbed complex less that of the reactants apart. It's negative where the gas binds, before it reacts. Only places near the reacting sites were searched.", "eV": {"r²SCAN+rVV10": -1.63, "HSE06-D3(BJ)": -1.75, "rev-vdW-DF2": -1.21, "RPBE": 0.91, "ωB97M-V": -1.7}, "agreement": "The slab's 4 methods with dispersion agree on the sign, and span 0.54 eV, or 33% of r²SCAN+rVV10's value. RPBE, without dispersion, has the opposite sign to r²SCAN+rVV10."}, {"quantity": "reaction energy", "definition": "The energy of the path's end less that of the reactants apart. It's negative where the step releases energy. The product is the minimum in which this path ends, and may not be the lowest.", "eV": {"r²SCAN+rVV10": -1.1, "HSE06-D3(BJ)": -1.37, "rev-vdW-DF2": -0.81, "RPBE": 0.94, "ωB97M-V": -1.18}, "agreement": "The slab's 4 methods with dispersion agree on the sign, and span 0.56 eV, or 51% of r²SCAN+rVV10's value. RPBE, without dispersion, has the opposite sign to r²SCAN+rVV10."}, {"quantity": "reaction energy to the lowest product found", "definition": "The same equation's energy, to the lowest product of a separate search over sites and conformers, which a learned potential proposed and DFT relaxed. No path to that product was calculated. This case's series take this value. Its route or site, before it relaxed: with the molecule's Ti brought to a P atom bonded to three In, and its N to an In atom bonded to three P, across the bond between those. In it In50 is bonded to N72, P56, P44 and P60; P60 is bonded to Ti61, In54, In37 and In50; Ti61 is bonded to N90, N63, N81 and P60; N72 is bonded to C71, C73 and In50. It's the lower of the two in r²SCAN+rVV10, but in RPBE the product of the plain reaction energy lies lower.", "eV": {"r²SCAN+rVV10": -1.16, "HSE06-D3(BJ)": -1.41, "rev-vdW-DF2": -0.8, "RPBE": 1.16}, "agreement": "The slab's 3 methods with dispersion agree on the sign, and span 0.61 eV, or 53% of r²SCAN+rVV10's value. RPBE, without dispersion, has the opposite sign to r²SCAN+rVV10."}], "notes": ["The first search's path had its top at -0.93 eV from the reactants apart in r²SCAN+rVV10, and a saddle at which none of the step's bonds was clearly changing. So the search was repeated from another seed. This record gives the second path. The first's last energy is -1.12 eV.", "No rate is given, since the barrier or the vibrations that were calculated don't support one."], "states": {"about": "All of these are r²SCAN+rVV10's, unless a key names another method. An atom's number is its place in the cell, and a bonded neighbour is any atom within about 1.3 times the sum of the covalent radii, which at a saddle can be a mere contact. Energies count from the surface before the step, with any arriving gas far away. An imaginary wavenumber is from DFT's curvature along a direction that the optimiser's model gave, so its size is a lower limit. A slab's gap and edges are those of the whole thin slab at its k-points, surface states and underside included, so they aren't the material's own. Those points omit Γ, so they can overstate even the slab's gap, and serve only to compare states. Where a molecule has no bound empty level, its LUMO is a state of its box. The dipole is the whole cell's, and is positive where its positive end is on top.", "in_order": [{"state": "the surface before the step", "is": "a minimum", "lengths_Å": {"P60–In50": 2.51}, "bonded_neighbours_Å": {"In50": "P60 2.51, P56 2.51, P44 2.52", "P60": "In50 2.51, In54 2.51, In37 2.57"}, "bader_charges_e": {"In50": 0.87, "P60": -0.82}, "gap_eV": {"r²SCAN+rVV10": 1.87, "HSE06-D3(BJ)": 2.25}, "band_edges_from_the_vacuum_eV": {"r²SCAN+rVV10": {"highest_filled": -5.66, "lowest_empty": -3.79}, "HSE06-D3(BJ)": {"highest_filled": -5.86, "lowest_empty": -3.61}}, "dipole_e_Å": 0.0}, {"state": "the arriving gas", "is": "a molecule of TiC₈H₂₄N₄", "lengths_Å": {"Ti61–N63": 1.91}, "bonded_neighbours_Å": {"Ti61": "N72 1.91, N90 1.91, N81 1.91, N63 1.91", "N63": "C64 1.44, C62 1.45, Ti61 1.91"}, "bader_charges_e": {"Ti61": 2.07, "N63": -1.22}, "homo_lumo_gap_eV": {"r²SCAN+rVV10": 3.47, "HSE06-D3(BJ)": 4.55}}, {"state": "the adsorbed complex", "is": "a minimum off the path, the lowest that was found with the gas whole, which may lie at another site", "energy_eV": -1.63, "lengths_Å": {"Ti61–N63": 1.93, "N72–In52": 2.31, "N81–In50": 2.37}, "bonded_neighbours_Å": {"In50": "N81 2.37, P56 2.51, P60 2.53, P44 2.58", "In52": "N72 2.31, P58 2.52, P56 2.54, P46 2.57", "Ti61": "N90 1.88, N63 1.93, N72 2.05, N81 2.09, P56 2.92", "N63": "C64 1.45, C62 1.45, Ti61 1.93", "N72": "C71 1.46, C73 1.46, Ti61 2.05, In52 2.31", "N81": "C80 1.47, C82 1.47, Ti61 2.09, In50 2.37"}, "bader_charges_e": {"In50": 1.01, "In52": 1.02, "Ti61": 2.04, "N63": -1.16, "N72": -1.23, "N81": -1.22, "sum over the atoms from the gas": 0.11}, "gap_eV": {"r²SCAN+rVV10": 1.85, "HSE06-D3(BJ)": 2.25}, "dipole_e_Å": 1.02, "other_bonds_since_the_reactants": "In50–N81, In52–N72 and P56–Ti61 formed"}, {"state": "the path's start", "is": "a minimum", "energy_eV": -1.13, "lengths_Å": {"Ti61–P60": 2.68, "N63–In50": 2.2, "Ti61–N63": 2.37, "P60–In50": 2.53}}, {"state": "the saddle", "is": "a saddle", "energy_eV": -1.04, "lengths_Å": {"Ti61–P60": 2.57, "N63–In50": 2.13, "Ti61–N63": 3.11, "P60–In50": 2.57}, "angles_deg": {"N63–Ti61–P60": 72, "In50–P60–Ti61": 95, "Ti61–N63–In50": 91, "P60–In50–N63": 92}, "imaginary_wavenumber_per_cm": 43, "bonded_neighbours_Å": {"In50": "N63 2.13, P56 2.53, P60 2.57, P44 2.58", "P60": "In54 2.50, In37 2.56, In50 2.57, Ti61 2.57", "Ti61": "N72 1.89, N81 1.89, N90 1.91, P60 2.57", "N63": "C64 1.45, C62 1.46, In50 2.13"}, "bader_charges_e": {"In50": 1.11, "P60": -1.09, "Ti61": 1.99, "N63": -1.17, "sum over the atoms from the gas": 0.04}, "gap_eV": {"r²SCAN+rVV10": 1.52, "HSE06-D3(BJ)": 2.13}, "dipole_e_Å": 0.67}, {"state": "the path's end", "is": "a minimum", "energy_eV": -1.1, "lengths_Å": {"Ti61–P60": 2.56, "N63–In50": 2.1, "Ti61–N63": 3.99, "P60–In50": 2.62}, "bonded_neighbours_Å": {"In50": "N63 2.10, P56 2.53, P44 2.59, P60 2.62", "P60": "In54 2.51, In37 2.58, In50 2.62, Ti61 2.56", "Ti61": "N81 1.88, N90 1.88, N72 1.88, P60 2.56", "N63": "C64 1.44, C62 1.45, In50 2.10"}, "bader_charges_e": {"In50": 1.14, "P60": -1.1, "Ti61": 1.97, "N63": -1.18, "sum over the atoms from the gas": 0.05}, "gap_eV": {"r²SCAN+rVV10": 1.2, "HSE06-D3(BJ)": 1.85}, "dipole_e_Å": 0.68}]}, "structures": {"about": "Positions in Å of the reacting groups and the atoms that hold them, with the vacuum along +z. The slab is periodic in its plane, so two bonded atoms may be printed a cell apart. The minima and saddles are r²SCAN+rVV10's.", "the path's start": "In37 2.08 8.87 12.47; P44 4.18 4.43 12.55; In50 4.27 6.16 14.44; In54 -0.07 6.27 14.09; P56 6.31 7.62 14.76; P60 2.09 7.44 14.56; Ti61 2.53 7.59 17.20; C62 4.94 5.38 17.32; N63 3.75 5.68 16.52; C64 2.90 4.49 16.54; H65 4.68 5.28 18.39; H66 5.39 4.42 17.01; H67 5.69 6.16 17.21; H68 2.61 4.24 17.57; H69 3.41 3.61 16.13; H70 1.99 4.64 15.96; C71 2.51 6.41 20.04; N72 1.97 6.60 18.72; C73 0.72 5.90 18.52; H74 2.72 5.35 20.25; H75 3.43 6.97 20.17; H76 1.80 6.76 20.81; H77 0.32 6.10 17.51; H78 -0.05 6.24 19.23; H79 0.82 4.82 18.63; C80 5.15 8.48 18.34; N81 4.03 8.73 17.46; C82 4.09 10.07 16.93; H83 5.07 7.51 18.83; H84 5.20 9.25 19.12; H85 6.10 8.50 17.79; H86 3.26 10.25 16.24; H87 4.05 10.83 17.72; H88 5.03 10.21 16.38; C89 0.16 9.05 18.41; N90 1.05 8.89 17.27; C91 0.72 9.91 16.31; H92 0.45 8.41 19.23; H93 0.18 10.09 18.77; H94 -0.88 8.84 18.13; H95 1.35 9.85 15.42; H96 -0.34 9.82 15.98; H97 0.83 10.92 16.75", "the saddle": "In37 2.09 8.84 12.51; P44 4.18 4.45 12.55; In50 4.33 6.09 14.53; In54 -0.07 6.24 14.09; P56 6.31 7.65 14.76; P60 2.10 7.37 14.61; Ti61 2.20 7.82 17.14; C62 5.32 5.10 17.24; N63 4.09 5.42 16.54; C64 3.17 4.30 16.67; H65 5.13 4.99 18.32; H66 5.76 4.14 16.91; H67 6.06 5.88 17.11; H68 2.90 4.13 17.72; H69 3.60 3.36 16.30; H70 2.25 4.48 16.11; C71 2.32 6.18 19.70; N72 1.69 6.58 18.47; C73 0.49 5.82 18.17; H74 2.63 5.13 19.69; H75 3.20 6.79 19.91; H76 1.62 6.30 20.55; H77 0.02 6.19 17.25; H78 -0.25 5.93 18.97; H79 0.70 4.75 18.04; C80 4.85 8.32 18.15; N81 3.71 8.91 17.48; C82 3.92 10.31 17.22; H83 4.68 7.25 18.32; H84 5.02 8.80 19.12; H85 5.76 8.41 17.55; H86 3.04 10.77 16.76; H87 4.12 10.87 18.15; H88 4.79 10.46 16.56; C89 -0.39 9.01 18.20; N90 0.71 9.01 17.25; C91 0.57 10.11 16.33; H92 -0.23 8.25 18.96; H93 -0.45 9.98 18.70; H94 -1.34 8.83 17.69; H95 1.36 10.09 15.57; H96 -0.40 10.04 15.80; H97 0.61 11.08 16.85", "the path's end": "In37 2.10 8.82 12.55; P44 4.17 4.48 12.56; In50 4.38 6.04 14.62; In54 -0.05 6.24 14.10; P56 6.33 7.66 14.74; P60 2.12 7.37 14.68; Ti61 1.83 8.16 17.10; C62 5.68 4.98 17.19; N63 4.40 5.17 16.53; C64 3.55 4.02 16.73; H65 5.53 4.86 18.28; H66 6.23 4.09 16.85; H67 6.32 5.86 17.05; H68 3.35 3.85 17.80; H69 3.98 3.08 16.34; H70 2.59 4.16 16.23; C71 2.37 6.26 19.41; N72 1.62 6.70 18.27; C73 0.48 5.85 17.97; H74 2.80 5.26 19.25; H75 3.19 6.95 19.63; H76 1.73 6.21 20.30; H77 -0.12 6.27 17.15; H78 -0.18 5.76 18.84; H79 0.80 4.84 17.67; C80 4.49 8.46 17.80; N81 3.29 9.25 17.55; C82 3.50 10.66 17.76; H83 4.32 7.40 17.58; H84 4.81 8.56 18.85; H85 5.32 8.79 17.16; H86 2.59 11.23 17.54; H87 3.78 10.87 18.80; H88 4.31 11.04 17.12; C89 -0.93 9.03 18.12; N90 0.25 9.15 17.29; C91 0.23 10.33 16.47; H92 -0.85 8.14 18.75; H93 -1.03 9.90 18.77; H94 -1.83 8.95 17.51; H95 1.13 10.39 15.85; H96 -0.65 10.31 15.79; H97 0.17 11.26 17.06"}, "notes_on_the_results": {"doubts": ["The path's start lies 0.51 eV above the adsorbed complex. No path up to it was converged, so a higher saddle may lie there. Or a much easier way may start from that complex.", "At the path's start Ti61–N63 parted already. No saddle was located for that, and one may lie higher.", "At the saddle none of the step's own bonds is clearly forming or breaking: each is either well beyond a bond's length or little changed by the unstable mode, in which H83 moves most. So it's either a very loose saddle or that of another motion on the way, such as a group's turning. Values that rest on it are this path's, and a better path may lie lower."]}, "run_times": ["search for the step's paths with the learned potential PET-MAD and D3(BJ), 2 runs (97 atoms): 5,409 to 6,556 s each on 16 vCPUs (AMD EPYC).", "first guesses at the step's saddles with the learned potential PET-MAD and D3(BJ), 2 runs (97 atoms): 536 to 785 s each on 16 vCPUs (AMD EPYC).", "searches for saddles and their ends with a learned potential, and not DFT, 6 runs (97 atoms): 7 to 441 s each on one shared H100.", "turning groups about their bonds, with no energies, 2 runs: 3 to 4 s each on 4 vCPUs (AMD EPYC).", "relaxations with a learned potential, and not DFT, 3 runs (97 atoms): 32 to 44 s each on one shared H100.", "checks of the proposed structures with the learned potential PET-MAD and D3(BJ), 3 runs (97 atoms): 18 to 216 s each on 8 vCPUs (AMD EPYC, Intel Xeon).", "r²SCAN+rVV10 relaxation in our DFT code, with the learned potential PET-MAD choosing the steps, 13 runs (60 to 97 atoms): 50 to 351 s each on 16 vCPUs (AMD EPYC, Intel Xeon).", "r²SCAN+rVV10 single point in our DFT code, with a search for lower electronic states, 19 runs (60 to 97 atoms): 103 to 668 s each on 16 vCPUs (AMD EPYC, AMD EPYC 9755, Intel Xeon, Intel Xeon 6975P-C).", "r²SCAN+rVV10 relaxation of a molecule in our DFT code, with the learned potential PET-MAD choosing the steps (37 atoms): 38 s on 16 vCPUs (AMD EPYC).", "r²SCAN+rVV10 single point of a molecule in our DFT code, with a search for lower electronic states (37 atoms): 40 s on 16 vCPUs (AMD EPYC).", "r²SCAN+rVV10 search for saddles and their ends in our DFT code, with the learned potential PET-MAD choosing the steps, 2 runs (97 atoms): 2,620 to 6,239 s each on 16 vCPUs (AMD EPYC, Intel Xeon).", "search for the lowest product with the learned potential PET-MAD and D3(BJ) (97 atoms): 541 s on 16 vCPUs (Intel Xeon).", "rev-vdW-DF2 single point of a molecule in our DFT code, with a search for lower electronic states (37 atoms): 34 s on 16 vCPUs (AMD EPYC).", "RPBE single point of a molecule in our DFT code, with a search for lower electronic states (37 atoms): 15 s on 16 vCPUs (AMD EPYC).", "HSE06-D3(BJ) single point of a molecule in our DFT code, with a search for lower electronic states (37 atoms): 10 s on one H200.", "ωB97M-V single point of a molecule in our DFT code, with a search for lower electronic states (37 atoms): 20 s on one H200.", "rev-vdW-DF2 single point in our DFT code, with a search for lower electronic states, 2 runs (60 to 97 atoms): 63 to 194 s each on 16 vCPUs (AMD EPYC, Intel Xeon).", "RPBE single point in our DFT code, with a search for lower electronic states, 2 runs (60 to 97 atoms): 59 to 258 s each on 16 vCPUs (AMD EPYC, Intel Xeon).", "HSE06-D3(BJ) single point in our DFT code, with a search for lower electronic states (60 atoms): 15 s on one H200.", "ωB97M-V single point in our DFT code, with a search for lower electronic states (60 atoms): 4,261 s on 16 vCPUs (AMD EPYC 9755).", "rev-vdW-DF2 single points on 3 structures in our DFT code, with a search for lower electronic states, 2 runs (97 atoms): 365 to 748 s each on 16 vCPUs (Intel Xeon).", "RPBE single points on 3 structures in our DFT code, with a search for lower electronic states, 2 runs (97 atoms): 330 to 978 s each on 16 vCPUs (Intel Xeon).", "HSE06-D3(BJ) single points on 3 structures in our DFT code, with a search for lower electronic states, 2 runs (97 atoms): 66 to 70 s each on one H100.", "ωB97M-V single points on 3 structures in our DFT code, with a search for lower electronic states, 2 runs (97 atoms): 269 to 276 s each on one H100.", "r²SCAN+rVV10 force constants by finite differences in our DFT code, 8 runs (37 to 97 atoms): 321 to 4,818 s each on 16 vCPUs (AMD EPYC, Intel Xeon).", "HSE06-D3(BJ) single point in our DFT code, with a search for lower electronic states (97 atoms): 23 s on one H100."]}